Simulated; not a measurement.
{"formula": "CaSeO3", "space_group": "P2_1/c", "property": "Raman spectrum", "method": {"name": "harmonic modes at Γ, from force constants, Born charges and Raman tensors by perturbation theory in r²SCAN, with Placzek's formula for a powder's areas at 532 nm and 300 K, off resonance", "program": "The DFT code, with our own scripts for the modes, their symmetries and their areas", "known_error": "In our tests on 40 insulators, half of 110 measured Raman lines were met within 1.4%, and nine in ten within 7%; the line of largest area was the one that is measured strongest in 8 of 10 crystals (whose spectra we took from memory), and no efficiency was set against a measured one."}, "notes": ["Strongest means of largest area. Widths aren't calculated, and a narrow line may stand taller.", "Only a few kinds of bond are examined in naming a mode's motion, so it may also stretch others.", "The remaining notes are on the crystal's structure and ground state.", "The gap in r²SCAN is typically 20 to 30% too narrow, by our tests."], "caution": "The crystal's structure or ground state is in some doubt; see the notes after the results.", "values": {"lines_allowed_by_symmetry": 30, "strongest_line_cm-1": 813, "strongest_line_percent_of_area": 42, "strongest_line_efficiency_1e-9_per_cm_per_sr": 300, "total_efficiency_1e-9_per_cm_per_sr": 700, "lines": [{"frequency_cm-1": 90, "symmetry": "Bg", "area_percent_of_strongest": "<1", "kinetic_energy_and_motion": "Se 49%, O 32%, Ca 19%; shifts SeO₃ groups"}, {"frequency_cm-1": 101, "symmetry": "Ag", "area_percent_of_strongest": 2, "kinetic_energy_and_motion": "Se 47%, O 37%, Ca 16%; shifts SeO₃ groups"}, {"frequency_cm-1": 119, "symmetry": "Ag", "area_percent_of_strongest": 3, "kinetic_energy_and_motion": "Se 57%, O 25%, Ca 19%; shifts SeO₃ groups"}, {"frequency_cm-1": 119, "symmetry": "Bg", "area_percent_of_strongest": 6, "kinetic_energy_and_motion": "O 68%, Se 23%; turns SeO₃ groups"}, {"frequency_cm-1": 135, "symmetry": "Ag", "area_percent_of_strongest": 12, "kinetic_energy_and_motion": "Se 65%, O 28%; shifts SeO₃ groups"}, {"frequency_cm-1": 136, "symmetry": "Bg", "area_percent_of_strongest": 4, "kinetic_energy_and_motion": "Se 50%, O 34%, Ca 16%; shifts SeO₃ groups"}, {"frequency_cm-1": 145, "symmetry": "Bg", "area_percent_of_strongest": "<1", "kinetic_energy_and_motion": "Se 53%, Ca 26%, O 21%; shifts SeO₃ groups"}, {"frequency_cm-1": 165, "symmetry": "Ag", "area_percent_of_strongest": 1, "kinetic_energy_and_motion": "Ca 68%, O 27%"}, {"frequency_cm-1": 171, "symmetry": "Ag", "area_percent_of_strongest": 6, "kinetic_energy_and_motion": "O 70%, Ca 25%; turns SeO₃ groups"}, {"frequency_cm-1": 173, "symmetry": "Bg", "area_percent_of_strongest": 3, "kinetic_energy_and_motion": "O 80%, Ca 18%; turns SeO₃ groups"}, {"frequency_cm-1": 189, "symmetry": "Ag", "area_percent_of_strongest": 1, "kinetic_energy_and_motion": "Ca 49%, O 41%"}, {"frequency_cm-1": 213, "symmetry": "Ag", "area_percent_of_strongest": 1, "kinetic_energy_and_motion": "Ca 46%, O 33%, Se 21%"}, {"frequency_cm-1": 226, "symmetry": "Bg", "area_percent_of_strongest": "<1", "kinetic_energy_and_motion": "Ca 67%, O 22%"}, {"frequency_cm-1": 230, "symmetry": "Bg", "area_percent_of_strongest": "<1", "kinetic_energy_and_motion": "O 52%, Ca 28%, Se 20%; turns SeO₃ groups"}, {"frequency_cm-1": 243, "symmetry": "Ag", "area_percent_of_strongest": 2, "kinetic_energy_and_motion": "Ca 46%, O 43%"}, {"frequency_cm-1": 252, "symmetry": "Bg", "area_percent_of_strongest": "<1", "kinetic_energy_and_motion": "Ca 82%"}, {"frequency_cm-1": 269, "symmetry": "Bg", "area_percent_of_strongest": 6, "kinetic_energy_and_motion": "O 70%, Ca 28%; turns SeO₃ groups"}, {"frequency_cm-1": 273, "symmetry": "Ag", "area_percent_of_strongest": 4, "kinetic_energy_and_motion": "O 78%, Ca 20%; turns SeO₃ groups"}, {"frequency_cm-1": 345, "symmetry": "Ag", "area_percent_of_strongest": 8, "kinetic_energy_and_motion": "O 91%; bends SeO₃ groups"}, {"frequency_cm-1": 364, "symmetry": "Bg", "area_percent_of_strongest": 7, "kinetic_energy_and_motion": "O 87%; bends SeO₃ groups"}, {"frequency_cm-1": 399, "symmetry": "Ag", "area_percent_of_strongest": 13, "kinetic_energy_and_motion": "O 88%; bends SeO₃ groups"}, {"frequency_cm-1": 418, "symmetry": "Bg", "area_percent_of_strongest": "<1", "kinetic_energy_and_motion": "O 88%; bends SeO₃ groups"}, {"frequency_cm-1": 469, "symmetry": "Ag", "area_percent_of_strongest": 2, "kinetic_energy_and_motion": "O 84%, Se 16%; bends SeO₃ groups"}, {"frequency_cm-1": 476, "symmetry": "Bg", "area_percent_of_strongest": 1, "kinetic_energy_and_motion": "O 81%, Se 16%; bends SeO₃ groups"}, {"frequency_cm-1": 710, "symmetry": "Ag", "area_percent_of_strongest": 6, "kinetic_energy_and_motion": "O 83%, Se 17%; stretches Se–O antisymmetrically"}, {"frequency_cm-1": 750, "symmetry": "Ag", "area_percent_of_strongest": 25, "kinetic_energy_and_motion": "O 83%, Se 17%; stretches Se–O antisymmetrically"}, {"frequency_cm-1": 753, "symmetry": "Bg", "area_percent_of_strongest": 13, "kinetic_energy_and_motion": "O 83%, Se 17%; stretches Se–O antisymmetrically"}, {"frequency_cm-1": 770, "symmetry": "Bg", "area_percent_of_strongest": 8, "kinetic_energy_and_motion": "O 83%, Se 17%; stretches Se–O antisymmetrically"}, {"frequency_cm-1": 813, "symmetry": "Ag", "area_percent_of_strongest": 100, "kinetic_energy_and_motion": "O 90%; stretches Se–O symmetrically"}, {"frequency_cm-1": 831, "symmetry": "Bg", "area_percent_of_strongest": "<1", "kinetic_energy_and_motion": "O 88%; stretches Se–O"}], "optical_modes_by_where_symmetry_allows_them": {"Raman": "15Ag + 15Bg", "infrared": "14Au + 13Bu"}, "mean_electronic_permittivity": 3.28}, "structure": {"cell": {"a": 6.4, "b": 6.795, "c": 8.184, "beta": 127.21}, "sites": [["Ca", "4e", 0.1502, 0.1282, 0.3757], ["Se", "4e", 0.3548, 0.6624, 0.5976], ["O", "4e", 0.0862, 0.6853, 0.9812], ["O", "4e", 0.2108, 0.028, 0.9307], ["O", "4e", 0.3972, 0.5837, 0.8129]], "relaxed_in": "r²SCAN", "starting_structure": "a calculated one from the Materials Project"}, "ground_state": {"method": "r²SCAN", "program": "dft", "energy_above_hull_meV_per_atom": 0, "magnetic_order": "none"}, "notes_on_the_results": {"notes": ["In the vibration at 813 cm⁻¹, with the largest move of an atom taken as 0.1 Å, the first-order changes of length include +0.06 to +0.11 Å for Se–O (1.69 to 1.72 Å long, and changing most at 1.69) and −0.09 to 0.00 Å for Ca–O (2.37 to 2.66 Å long, and changing most at 2.37).", "For the three strongest lines, the sites with at least 15% of the kinetic energy are: O2 (48%), O1 (24%) and O3 (18%) in the Ag line at 813 cm⁻¹; O3 (65%), O2 (17%) and Se (17%) in the Ag line at 750 cm⁻¹; O2 (49%) and O1 (27%) in the Ag line at 399 cm⁻¹. An element's sites are numbered in the structure's order.", "A separate calculation of its harmonic spectrum, by frozen waves, found no imaginary mode at its own wavevectors.", "The remaining notes are on the crystal's structure and ground state.", "Learned potentials relaxed some other structures of this formula and put them higher, and DFT didn't calculate them, so one may still be lower."]}, "run_times": {"this_property": ["r²SCAN DFPT Γ-point phonons, permittivity and Born charges with their ground state (20 atoms, 36 k-points, further k-points of its own for the field's response): 32 s on 16 vCPUs (AMD EPYC).", "r²SCAN DFPT Raman tensors and χ⁽²⁾ with their ground state (20 atoms, 18 k-points, 3×3×3 k-mesh for the density and further k-points of its own for the field's response): 80 s on 16 vCPUs (AMD EPYC).", "Together these used 30 vCPU-minutes."]}}